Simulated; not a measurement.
{"material": "amorphous SiO₂/largely crystalline HfO₂ with an oxide layer of 75% Sn and 25% Ga", "family": "dipole layers between amorphous silica and largely crystalline hafnia", "design": {"dopant": "Sn", "codopant": "Ga", "share": 25}, "added_cations_1e14_per_cm2": {"Ga": 1.81, "Sn": 5.44}, "method": "Learned potentials made this structure. NEP89 quenched the two films, and PET-MAD relaxed them, and then, with every mass set to 25 u, melted the middle of the stack at 5000 K, held it at 3200 K for 4.5 ps, cooled it to 1400 K in 9 ps and then to 100 K, and relaxed it. r²SCAN at 500 eV (PAW, Γ point, dipole correction) then relaxed it for up to 12 steps, towards 0.12 eV/Å. Atoms tagged 0 stayed where the potentials put them, and those tagged 2 moved as one body. The undoped stacks' and crystalline oxides' values were calculated beforehand in the DFT code, with the same PAW files. A threshold shift is the vacuum step of a blank, which is the same stack with a layer of HfO₂, less this stack's.", "check_against_measurements": "This method missed its check: for six elements, differences between mean shifts were 0.32 V off, where 0.25 was allowed and predicting no change gives 0.44. That supports a large change's direction, and not its size. The other quantities are unchecked. No measured shift was compared for Ga. No measured shift was compared for Sn.", "limits": "There is no silicon channel, gate metal or fixed charge, and the layer was put at the interface by hand. The potentials have no explicit long-range electrostatics. PET-MAD's energies favour large dipoles more than r²SCAN's do, so it probably exaggerates differences between layers. The slab's free faces can set its gap. The melt's height is fixed by an assumed volume for each oxide, which the added thickness mostly repeats.", "note": "This is one small glass. Its step scatters from glass to glass by 0.6 to 1.2 V, depending on the layer, so only the mean of many is a prediction. A state's shares are as the DFT code divides it among the atoms, and another division would give other shares.", "zero_of_the_shifts": "The blank only adds HfO₂ to HfO₂, which should shift nothing, yet its vacuum step lies 0.26 ± 0.05 V from that of the stack with no layer, for an unknown cause. So the zero of these shifts is unsure by about that much, and those from the blank were mostly more negative than the measured ones.", "threshold_shift_of_all_cells_V": {"mean": 0.114, "standard_error": 0.069, "cells": 120, "mean_from_the_stack_with_no_layer": 0.375}, "r2SCAN": {"vacuum_step_hafnia_less_silica_eV": -1.389, "slab_gap_eV": 2.763, "highest_filled_state_shares": {"O": 0.63, "Si": 0.0, "Hf": 0.06, "Sn": 0.3, "Ga": 0.0}, "lowest_empty_state_shares": {"O": 0.57, "Si": 0.04, "Hf": 0.03, "Sn": 0.35, "Ga": 0.01}, "threshold_shift_V": -0.291, "largest_force_left_eV_per_angstrom": 0.08, "dopants": {"Ga": {"effective_coordination_number": 3.84, "oxygen_bond_angstrom": 1.827, "share_of_its_oxygens_on_Si": 0.43, "share_of_its_oxygens_on_Hf": 0.57}, "Sn": {"effective_coordination_number": 4.48, "oxygen_bond_angstrom": 2.033, "share_of_its_oxygens_on_Si": 0.27, "share_of_its_oxygens_on_Hf": 0.64}}, "Si_O_Si_bridges": 42, "oxygens_on_one_Si": 12, "O_O_bonds": 1}, "structure_from_the_learned_potentials": {"cell_angstrom": [10.5, 10.5, 29.0], "elements": "O O Si O O Si O Si Si O O O Si O O O O O O O O O O Si O O O O O Si Si O Si Si O O O O Si O O O O Si Si O Si Si Si O O Si Si O Si O O O Si O O O Si O Si O O Si O O O Si O O Hf O O O Hf O Hf O O O O O O Hf O O Hf O O O O O Hf O Hf O Hf O Hf O Hf Hf O Hf Hf Hf O Hf O O Hf O O Hf O Hf O Hf O O O O O O O O Hf Hf O Hf O O O O Hf O Hf O O O O O Sn O O Sn Ga O O O O O Sn Ga O O Sn O Sn O Sn O O", "tags": "10111001000001111011110001100110010111100010001010000010110100100001101012122121121112211211112112221122221222212121212211221221111211122221121211111111111111111111111", "positions_angstrom": [[6.717, 7.307, 11.054], [4.267, 9.809, 8.668], [3.467, 10.457, 12.861], [6.811, 1.496, 15.405], [1.12, 7.7, 11.952], [1.011, 0.326, 6.621], [6.202, 9.382, 6.748], [8.28, 0.367, 12.046], [4.406, 6.244, 7.09], [1.91, 1.123, 5.52], [3.037, 5.492, 7.48], [6.726, 3.792, 5.06], [10.164, 8.204, 6.508], [1.207, 6.508, 9.632], [3.698, 0.036, 11.229], [3.412, 8.916, 13.505], [7.335, 0.017, 13.32], [7.624, 4.59, 7.478], [2.374, 8.706, 9.963], [8.271, 9.533, 11.058], [1.993, 0.577, 13.13], [2.044, 0.599, 9.056], [8.337, 10.475, 7.738], [10.288, 6.881, 9.05], [7.386, 8.302, 8.787], [1.864, 3.856, 9.261], [9.826, 0.702, 12.472], [5.408, 3.419, 7.342], [9.9, 5.67, 8.044], [2.078, 7.342, 10.688], [6.463, 6.532, 12.473], [10.489, 1.35, 7.326], [3.357, 1.663, 6.046], [1.75, 3.752, 10.887], [8.288, 2.269, 6.407], [1.117, 2.354, 11.432], [3.214, 4.002, 11.591], [0.894, 4.946, 11.618], [7.854, 8.15, 10.327], [9.252, 4.658, 5.556], [2.946, 2.609, 7.327], [0.332, 9.541, 5.895], [5.388, 5.328, 12.269], [2.288, 4.052, 7.656], [7.985, 3.82, 6.088], [8.599, 2.178, 9.042], [7.908, 2.89, 10.316], [4.647, 9.438, 7.127], [3.151, 10.069, 9.779], [0.233, 6.815, 5.873], [1.908, 10.267, 7.845], [6.268, 4.406, 8.331], [8.918, 1.454, 7.645], [4.84, 5.424, 5.724], [0.712, 1.548, 12.806], [10.433, 8.205, 8.122], [3.433, 6.566, 11.039], [6.583, 3.711, 9.757], [7.622, 9.087, 7.402], [9.21, 7.09, 10.302], [4.16, 0.255, 6.274], [5.475, 5.844, 8.298], [6.14, 0.395, 14.376], [4.175, 7.852, 6.88], [10.364, 5.351, 6.512], [8.543, 8.26, 6.349], [1.026, 4.237, 6.654], [3.778, 5.42, 12.159], [5.939, 7.595, 13.507], [4.233, 2.712, 5.13], [7.574, 1.643, 11.314], [5.255, 3.833, 5.745], [5.476, 7.705, 20.245], [6.658, 0.701, 23.88], [6.653, 2.561, 19.723], [6.661, 4.201, 23.889], [1.406, 0.699, 23.88], [0.391, 0.696, 20.335], [2.702, 9.442, 23.511], [2.575, 9.214, 17.728], [6.951, 6.016, 19.757], [9.428, 2.449, 22.12], [5.994, 0.735, 20.379], [10.326, 6.158, 13.935], [0.297, 2.614, 18.146], [9.099, 7.701, 23.932], [6.706, 5.948, 21.928], [4.108, 3.906, 18.318], [5.459, 4.229, 19.984], [6.702, 9.451, 21.922], [1.777, 5.884, 19.866], [5.077, 9.576, 18.384], [2.787, 7.731, 19.907], [4.983, 4.328, 16.638], [6.707, 2.458, 21.926], [0.488, 5.861, 18.279], [9.463, 4.124, 18.584], [1.454, 5.945, 21.928], [2.704, 2.445, 23.514], [6.658, 7.702, 23.881], [4.181, 7.753, 18.412], [7.978, 4.205, 20.033], [7.954, 9.448, 23.506], [4.174, 9.444, 22.12], [0.04, 0.699, 22.406], [7.955, 2.447, 23.51], [8.042, 2.565, 18.171], [7.955, 5.948, 23.513], [2.703, 5.943, 23.515], [0.04, 7.698, 22.407], [3.848, 7.695, 23.938], [3.689, 0.615, 17.914], [3.852, 4.194, 23.94], [5.668, 9.73, 15.389], [5.289, 7.696, 22.41], [8.011, 7.842, 19.77], [4.177, 5.946, 22.127], [6.631, 9.442, 19.719], [1.406, 7.695, 23.883], [0.043, 4.198, 22.41], [5.263, 2.08, 18.294], [1.498, 9.44, 19.822], [9.099, 0.696, 23.931], [9.426, 9.449, 22.114], [9.687, 7.69, 16.533], [3.847, 0.69, 23.933], [1.457, 2.455, 21.927], [1.08, 8.803, 14.922], [0.218, 4.144, 20.257], [4.398, 7.291, 16.162], [1.632, 7.346, 13.776], [5.294, 4.198, 22.414], [2.856, 0.479, 19.713], [1.518, 2.384, 19.791], [7.215, 6.078, 15.429], [4.179, 2.448, 22.126], [1.453, 9.446, 21.924], [9.102, 4.196, 23.934], [5.288, 0.696, 22.408], [2.83, 2.405, 18.234], [0.835, 9.787, 16.537], [1.41, 4.198, 23.888], [0.061, 9.317, 18.368], [9.427, 5.948, 22.124], [2.745, 4.135, 20.016], [2.195, 3.908, 16.311], [9.599, 7.528, 18.55], [8.406, 5.866, 18.204], [2.072, 0.874, 16.409], [8.025, 1.043, 16.889], [5.723, 5.914, 16.367], [0.272, 7.595, 20.278], [3.098, 5.976, 13.538], [7.763, 10.206, 18.271], [5.798, 6.46, 18.174], [9.9, 0.826, 16.213], [0.769, 2.558, 16.101], [4.801, 8.304, 14.673], [8.884, 3.922, 11.046], [9.765, 4.238, 16.367], [9.588, 5.437, 12.081], [7.906, 5.908, 12.887], [1.903, 5.843, 16.443], [3.131, 5.881, 18.166], [9.107, 6.0, 15.619], [4.755, 0.743, 13.524], [0.488, 2.499, 14.099]]}, "structure_after_r2SCAN": {"cell_angstrom": [10.5, 10.5, 29.0], "elements": "O O Si O O Si O Si Si O O O Si O O O O O O O O O O Si O O O O O Si Si O Si Si O O O O Si O O O O Si Si O Si Si Si O O Si Si O Si O O O Si O O O Si O Si O O Si O O O Si O O Hf O O O Hf O Hf O O O O O O Hf O O Hf O O O O O Hf O Hf O Hf O Hf O Hf Hf O Hf Hf Hf O Hf O O Hf O O Hf O Hf O Hf O O O O O O O O Hf Hf O Hf O O O O Hf O Hf O O O O O Sn O O Sn Ga O O O O O Sn Ga O O Sn O Sn O Sn O O", "tags": "10111001000001111011110001100110010111100010001010000010110100100001101012122121121112211211112112221122221222212121212211221221111211122221121211111111111111111111111", "positions_angstrom": [[6.744, 7.061, 10.978], [4.267, 9.809, 8.668], [3.258, 10.45, 12.807], [6.499, 1.589, 15.2], [1.12, 7.579, 11.894], [1.011, 0.326, 6.621], [6.202, 9.382, 6.748], [8.128, 0.306, 11.964], [4.406, 6.244, 7.09], [1.91, 1.123, 5.52], [3.037, 5.492, 7.48], [6.726, 3.792, 5.06], [10.164, 8.204, 6.508], [1.218, 6.473, 9.563], [3.578, 0.035, 11.205], [3.206, 8.921, 13.468], [7.155, 0.016, 13.216], [7.624, 4.59, 7.478], [2.446, 8.604, 9.933], [8.148, 9.418, 11.072], [1.79, 0.57, 13.059], [1.991, 0.554, 9.088], [8.337, 10.475, 7.738], [10.288, 6.881, 9.05], [7.386, 8.302, 8.787], [1.867, 3.829, 9.232], [9.676, 0.644, 12.326], [5.408, 3.419, 7.342], [9.9, 5.67, 8.044], [2.104, 7.244, 10.651], [6.347, 6.472, 12.462], [10.489, 1.35, 7.326], [3.357, 1.663, 6.046], [1.699, 3.678, 10.838], [8.288, 2.269, 6.407], [0.998, 2.288, 11.3], [3.144, 3.875, 11.597], [0.819, 4.877, 11.489], [7.803, 8.047, 10.315], [9.252, 4.658, 5.556], [2.946, 2.609, 7.327], [0.332, 9.541, 5.895], [5.33, 5.22, 12.319], [2.288, 4.052, 7.656], [7.985, 3.82, 6.088], [8.599, 2.178, 9.042], [7.841, 2.848, 10.303], [4.647, 9.438, 7.127], [3.117, 10.019, 9.754], [0.233, 6.815, 5.873], [1.908, 10.267, 7.845], [6.268, 4.406, 8.331], [8.918, 1.454, 7.645], [4.84, 5.424, 5.724], [0.524, 1.521, 12.663], [10.433, 8.205, 8.122], [3.428, 6.416, 10.993], [6.55, 3.702, 9.747], [7.622, 9.087, 7.402], [9.208, 7.04, 10.306], [4.16, 0.255, 6.274], [5.475, 5.844, 8.298], [5.94, 0.406, 14.233], [4.175, 7.852, 6.88], [10.364, 5.351, 6.512], [8.543, 8.26, 6.349], [1.026, 4.237, 6.654], [3.712, 5.296, 12.163], [5.743, 7.713, 13.227], [4.233, 2.712, 5.13], [7.43, 1.557, 11.196], [5.255, 3.833, 5.745], [4.788, 7.65, 19.966], [5.936, 0.629, 23.597], [5.932, 2.505, 19.441], [5.939, 4.129, 23.607], [0.685, 0.627, 23.598], [-0.329, 0.621, 20.039], [1.98, 9.37, 23.229], [1.964, 9.13, 17.46], [6.269, 5.939, 19.495], [8.706, 2.377, 21.838], [5.269, 0.671, 20.086], [10.21, 6.093, 13.794], [-0.387, 2.564, 17.858], [8.378, 7.629, 23.65], [5.984, 5.876, 21.645], [3.362, 3.848, 17.996], [4.736, 4.152, 19.713], [5.981, 9.379, 21.64], [1.092, 5.86, 19.604], [4.468, 9.497, 18.086], [2.099, 7.687, 19.661], [4.317, 4.23, 16.352], [5.985, 2.386, 21.643], [-0.166, 5.831, 17.981], [8.76, 4.07, 18.302], [0.733, 5.873, 21.645], [1.983, 2.373, 23.231], [5.937, 7.63, 23.599], [3.538, 7.685, 18.174], [7.266, 4.134, 19.756], [7.232, 9.376, 23.224], [3.453, 9.372, 21.838], [-0.681, 0.627, 22.124], [7.233, 2.375, 23.228], [7.401, 2.487, 17.946], [7.233, 5.876, 23.23], [1.982, 5.871, 23.233], [-0.682, 7.626, 22.124], [3.126, 7.623, 23.656], [3.059, 0.543, 17.726], [3.131, 4.121, 23.657], [5.63, 9.683, 15.246], [4.567, 7.623, 22.128], [7.321, 7.776, 19.468], [3.455, 5.874, 21.845], [5.97, 9.387, 19.458], [0.685, 7.623, 23.6], [-0.678, 4.126, 22.128], [4.583, 2.026, 17.992], [0.794, 9.365, 19.554], [8.378, 0.624, 23.649], [8.704, 9.377, 21.832], [9.025, 7.572, 16.172], [3.126, 0.618, 23.651], [0.735, 2.383, 21.644], [0.647, 8.778, 14.634], [-0.512, 4.078, 19.97], [3.906, 7.322, 15.889], [1.589, 7.333, 13.749], [4.572, 4.126, 22.132], [2.175, 0.351, 19.494], [0.799, 2.326, 19.534], [6.575, 5.967, 15.181], [3.458, 2.376, 21.844], [0.731, 9.374, 21.642], [8.381, 4.124, 23.651], [4.567, 0.624, 22.126], [2.156, 2.287, 18.07], [0.317, 9.711, 16.249], [0.688, 4.126, 23.606], [-0.578, 9.211, 18.022], [8.706, 5.876, 21.841], [2.012, 4.098, 19.722], [1.61, 3.881, 16.276], [8.889, 7.478, 18.203], [7.738, 5.807, 17.977], [1.528, 0.825, 16.18], [7.558, 0.951, 16.716], [5.077, 5.799, 16.117], [-0.45, 7.526, 19.98], [3.004, 5.88, 13.497], [7.204, 10.133, 18.078], [5.112, 6.334, 17.924], [9.385, 0.759, 15.935], [0.233, 2.508, 15.892], [4.684, 8.301, 14.547], [8.741, 3.86, 11.16], [9.203, 4.241, 16.023], [9.546, 5.424, 12.006], [7.842, 5.934, 12.988], [1.158, 5.795, 16.267], [2.474, 5.87, 17.918], [8.507, 5.938, 15.124], [4.521, 0.735, 13.48], [0.2, 2.522, 13.894]]}, "run_times": ["melt and quench of 2 cells with the learned potential PET-MAD, 64 runs (167 atoms): 2,105 to 6,058 s each on 4 vCPUs (AMD EPYC, Intel Xeon).", "r²SCAN relaxation, 128 runs (167 atoms): 113 to 1,350 s each on 16 vCPUs (AMD EPYC, Intel Xeon).", "HSE06 single point, 4 runs (167 atoms): 551 to 1,048 s each on 16 vCPUs (Intel Xeon)."]}